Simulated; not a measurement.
{"formula": "TiMnSn", "space_group": "P6_3/mmc", "property": "relaxed structure and formation energy", "method": {"name": "r²SCAN", "program": "dft", "known_error": "On magnetic metals in our tests, it missed measured formation enthalpies by 0.08 eV per atom and volumes by 2% on average. Its competing phases and elements may have used any of our builds. Put on one zero, their energies agreed within 0.13 meV per atom in nine of ten, but about one magnetic run in fifty ended in another state."}, "notes": ["The values with spin–orbit coupling rest on a further run, with no atom moved and the spins started along c. All the others leave it out.", "The hull is built from a list of measured and predicted phases of these elements, in the same method. Most of those were relaxed by a learned potential and then loosely by DFT, which in a few left the potential's cell as it was.", "In our tests the cohesive energies of 22 transition metals missed by 0.4 eV per atom on average, and a compound carries its elements' errors in proportion.", "The states at the Fermi level are averaged over about 0.1 eV.", "r²SCAN puts grey tin, the reference for Sn, about 0.1 eV per atom too far below white tin, the metal (against the real difference in Mehl et al., arXiv:2010.07168). So a metal's formation energy can be about 0.1 eV too high for each Sn atom, as our fit to measured intermetallics also finds, with a wide scatter. That changes its energy above the hull only where elemental Sn is a competing phase.", "r²SCAN can give a metal moments that are too large, or that the real one lacks, and can choose the wrong order.", "r²SCAN's large moments on Mn made several metals' volumes over 5% too large in our tests."], "values": {"formation_energy_eV_per_atom": -0.289, "energy_above_hull_meV_per_atom": 0, "cohesive_energy_eV_per_atom": 4.01, "band_gap_eV": 0.0, "states_at_fermi_level_per_eV_per_atom": 0.59, "unenhanced_sommerfeld_coefficient_mJ_per_K2_per_mol_of_atoms": 1.4, "density_g_per_cm3": 6.96, "volume_Å3_per_atom": 17.63, "magnetic_order": "ferrimagnetic", "kind_of_order_is_decided_in_this_method": true, "net_moment_μB_per_formula_unit": 2.05, "formation_energy_with_spin_orbit_eV_per_atom": -0.289, "band_gap_with_spin_orbit_eV": 0.0, "states_at_fermi_level_with_spin_orbit_per_eV_per_atom": 0.56, "dimensions_of_bonding": 3, "is_polar": false, "nearest_neighbours_Å": {"Mn–Sn": 2.66, "Ti–Ti": 2.88}, "neighbours": {"Ti": "2 Ti at 2.88 Å, 6 Mn at 3.02 Å and 6 Sn at 3.02 Å", "Mn": "5 Sn (3 at 2.66 and 2 at 2.88 Å) and 6 Ti at 3.02 Å", "Sn": "5 Mn (3 at 2.66 and 2 at 2.88 Å) and 6 Ti at 3.02 Å"}, "shortest_distances_of_other_pairs_Å": {"Mn–Mn": 3.92, "Sn–Sn": 3.92}, "lowest_mixture_of_other_formulas": [{"formula": "Mn2TiSn", "space_group": "Fm-3m", "share_of_atoms": 0.667, "formation_energy_eV_per_atom": -0.228, "structure_is_by_analogy": true}, {"formula": "Ti6Sn5", "space_group": "P6_3/mmc", "share_of_atoms": 0.229, "formation_energy_eV_per_atom": -0.397, "structure_is_from": "the Materials Project"}, {"formula": "Ti2Sn3", "space_group": "Cmce", "share_of_atoms": 0.104, "formation_energy_eV_per_atom": -0.303, "structure_is_from": "the Materials Project"}], "energy_above_that_mixture_meV_per_atom": -15}, "structure": {"cell": {"a": 4.603, "c": 5.764}, "sites": [["Ti", "2a", 0, 0, 0], ["Mn", "2c", "1/3", "2/3", 0.25], ["Sn", "2d", "1/3", "2/3", 0.75]], "relaxed_in": "r²SCAN", "before_relaxation": {"source": "a calculated one from the Alexandria database", "space_group": "Pnma", "cell": {"a": 5.718, "b": 4.493, "c": 7.863}, "sites": [["Ti", "4c", 0.0064, 0.25, 0.2334], ["Mn", "4c", 0.1959, 0.25, 0.9222], ["Sn", "4c", 0.2119, 0.25, 0.5853]]}}, "notes_on_the_results": {"notes": ["DFT reaches this structure both by itself and after a learned potential has taken the relaxation's first steps. No distortion of lower symmetry was looked for, except any that an order of spins or orbitals brings, so the crystal may be unstable against one.", "The crystal's relaxation began in space group Pnma with 12 atoms in the primitive cell, and ended within 0.03 Å of the higher symmetry of space group P6_3/mmc.", "The formation energy is relative to ω-Ti (lower in r²SCAN than its usual form), antiferromagnetic δ-Mn (lower in r²SCAN than its usual form) and grey Sn.", "Another structure of this formula, one built by analogy with a form of TiMnGe, in space group Ima2, lies 34 meV per atom above the crystal."]}, "run_times": {"relaxation_and_ground_state": ["The learned potential PET-OMat, first guess at the structure, which DFT may not use (12 atoms): 10 s on 4 vCPUs (Intel Xeon).", "r²SCAN single point, 2 runs (12 atoms, 48 k-points, spin-polarised): 76 s to 4.2 min each on 4 vCPUs (Intel Xeon).", "r²SCAN single point (12 atoms, 224 k-points, spin-polarised, light settings): 2.1 min on 16 vCPUs (Intel Xeon).", "r²SCAN relaxation, 7 runs (spin-polarised): from 14 s (12 atoms, 72 k-points, 5 steps) to 84 s (24 atoms, 90 k-points, 8 steps) on 16 vCPUs, summing to 5.6 min.", "r²SCAN single point, 41 runs (spin-polarised): from 9 s to 2.4 min (both of those: 12 atoms, 224 k-points, light settings) on 16 vCPUs, summing to 27 min.", "r²SCAN single point with band energies (6 atoms, 1,008 k-points, bands at 329 k-points, spin-polarised): 25 s on 16 vCPUs (Intel Xeon).", "r²SCAN single point with density of states (6 atoms, 245 k-points, 1,960-point k-mesh for the density of states, spin-polarised): 11 s on 16 vCPUs (Intel Xeon).", "r²SCAN+SOC single point with density of states (6 atoms, 245 k-points, 1,960-point k-mesh for the density of states): 49 s on 16 vCPUs (Intel Xeon).", "Together these used 10 vCPU-hours."]}}